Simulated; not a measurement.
{"formula": "Er2Si2O7", "space_group": "C2/m", "property": "surface energy and band edges", "of": {"face": "(1 1 1)", "termination": "O, with ErO at 0.68 Å beneath it as cut"}, "method": {"name": "r²SCAN on a slab, with HSE06 for the band edges that are marked so", "program": "our DFT code", "known_error": "In our tests on ten faces, ionisation energies were on average 0.4 eV off in HSE06 and 0.8 in r²SCAN, and up to 1.1 and 1.7 too low (MgO), and seven faces' affinities 0.3 and 0.4 eV off on average, and up to 0.9 and 1.2; the surface energy is untested."}, "notes": ["The band edges are the crystal's own, and leave out the face's states in the gap.", "The cut breaks 4.6 Er–O (2.22 Å) and 4.6 Si–O (1.62 Å) bonds per nm², for the two new faces together.", "The band edges leave out the 4f levels of Er, which may really lie in the gap and set the ionisation energy or the affinity.", "The slab is bare and stoichiometric. A learned potential (PET-OMat) chose its cut and starting positions, from which r²SCAN relaxed it, with its middle held. A reconstruction may have been missed.", "The remaining notes are on the crystal's structure and ground state.", "Er is calculated as trivalent, with its 4f electrons held in the core, so their moment and levels are left out. Its PAW file is pslibrary's, regenerated with an added f projector that was set by agreement with VASP.", "The gap in r²SCAN is usually too narrow, but the 4f levels that are left out, above all Pr's and Tb's, can really lie inside a wide gap, and make the real one narrower still."], "caution": "Some of these results are doubtful; see the notes after them.", "structure": {"cell": {"a": 6.809, "b": 8.89, "c": 4.724, "beta": 101.92}, "sites": [["Er", "4g", 0, 0.3069, 0], ["Si", "4i", 0.2195, 0, 0.4122], ["O", "2c", 0, 0, 0.5], ["O", "4i", 0.3826, 0, 0.7155], ["O", "8j", 0.2366, 0.1505, 0.2209]], "relaxed_in": "r²SCAN", "starting_structure": "a calculated one from the Materials Project", "slab": {"atoms": 66, "thickness_A": 19.4, "surface_cell": {"a": 5.6, "b": 7.77, "gamma": 83.6}}}, "values": {"surface_energy_J_per_m2": 1.4, "ionisation_energy_eV": 6.71, "electron_affinity_eV": 1.26, "ionisation_energy_hse06_eV": 7.49, "electron_affinity_hse06_eV": 0.91, "gap_at_face_eV": 4.81, "filled_surface_states_above_valence_top_eV": 0.25, "empty_surface_states_below_conduction_bottom_eV": 0.38, "tensile_surface_stress_averaged_over_directions_N_per_m": -0.2, "outer_atoms_move_out_from_slab_middle_A": {"O": -0.26}}, "ground_state": {"method": "r²SCAN", "program": "our DFT code", "energy_above_hull_meV_per_atom": 0, "magnetic_order_without_4f_moments": "none"}, "notes_on_the_results": {"notes": ["Relaxing forms new Si–O bonds of 1.65 Å in place of severed ones.", "It moves O atoms by up to 1.6 Å, so the values are of a face that has rearranged, and may no longer end as it was cut.", "The surface stress isn't converged with thickness: a thinner slab gives -0.4 N/m."]}, "run_times": {"this_property": ["The learned potential PET-OMat, first guess at the structure, which DFT may not use (11 atoms): 13 s on 4 vCPUs (Intel Xeon).", "The learned potential PET-OMat, screening and relaxations of candidate slabs, 3 runs (at most 128 atoms): from 70 s (1 face) to 10 min (14 faces) on 16 vCPUs (AMD EPYC), summing to 14 min.", "Our DFT code, r²SCAN relaxation in a fixed cell (22 atoms, 12 k-points, cell with vacuum, 6 steps): 12 s on 4 vCPUs (AMD EPYC 9R45).", "Our DFT code, r²SCAN relaxation in a fixed cell, 2 runs (cell with vacuum, 7 steps): 11 s (33 atoms, 12 k-points) and 79 s (44 atoms, 9 k-points) on 16 vCPUs (AMD EPYC).", "Our DFT code, r²SCAN single point, 4 runs: from 13 s (11 atoms, 96 k-points) to 59 s (44 atoms, 12 k-points, cell with vacuum) on 4 vCPUs (Intel Xeon), summing to 1.9 min.", "Our DFT code, r²SCAN single point (33 atoms, 20 k-points, cell with vacuum): 8 s on 16 vCPUs (AMD EPYC).", "Our DFT code, r²SCAN single point with band energies, 4 runs (cell with vacuum): from 34 s (33 atoms, 20 k-points, bands at 38 k-points) to 69 s (66 atoms, 12 k-points, bands at 29 k-points) on 16 vCPUs (AMD EPYC), summing to 3.1 min.", "Our DFT code, r²SCAN single point with band energies (11 atoms, 36 k-points, bands at 1 k-point): 7 s on 4 vCPUs (AMD EPYC).", "Our DFT code, HSE06 single point with band energies (11 atoms, 36 k-points, bands at 1 k-point): 19 s on 16 vCPUs (AMD EPYC).", "Our DFT code, r²SCAN single point, 4 runs: from 8 s (11 atoms, 90 k-points) to 26 s (33 atoms, 15 k-points, cell with vacuum) on 4 vCPUs (AMD EPYC), summing to 62 s.", "Our DFT code, r²SCAN single point, 5 runs (cell with vacuum): from 11 s (44 atoms, 6 k-points) to 23 s (66 atoms, 12 k-points) on 16 vCPUs (AMD EPYC), summing to 86 s.", "Our DFT code, HSE06 single point, 3 runs (cell with vacuum): from 83 s (22 atoms, 9 k-points) to 12 min (44 atoms, 6 k-points) on 16 vCPUs (AMD EPYC), summing to 16 min.", "Our DFT code, r²SCAN relaxation in a fixed cell, 5 runs (cell with vacuum): from 16 s (33 atoms, 12 k-points, 6 steps) to 37 s (66 atoms, 9 k-points, 7 steps) on 16 vCPUs (AMD EPYC), summing to 2.2 min.", "Our DFT code, r²SCAN single point with band energies (11 atoms, 54 k-points, bands at 1 k-point): 5 s on 4 vCPUs (AMD EPYC 9R45).", "Together these used 10 vCPU-hours.", "These runs were for 4 cuts of its faces together."]}}